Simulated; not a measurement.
{"formula": "MnO(OH)", "space_group": "P2_1/c", "property": "lattice thermal conductivity", "of": {"temperature_K": 600}, "method": {"name": "the phonons' Boltzmann equation with three-phonon, four-phonon and isotope scattering but none by spins, and wave-like tunnelling between branches, on forces from r²SCAN+U", "program": "The DFT code, phono3py 4.13 and FourPhonon 1.3, with our own scripts for the force constants", "known_error": "In our test of r²SCAN near 300 K on 44 crystals that are bonded in three dimensions, it lay typically 13% above single crystals' measured values and 50% above polycrystals', and one in ten was off by a factor of 2. None of those was a metal or a magnet, or held hydrogen."}, "notes": ["The conductivity is a mean over directions, for the perfect lattice as it is at 0 K, whether or not that survives to this temperature.", "The force constants were fitted to the forces in 46 randomly displaced supercells, with Born charges found by perturbation theory with PBEsol+U, on the crystal as relaxed in that, with a U of 3.9 eV on Mn.", "The strongest bonds set the cubic forces' share, which says little of a loosely held atom.", "The carriers' medians are weighted by the heat that each mode carries, and that of the free path needn't be the product of the other two. These medians follow whichever modes still carry the heat, so more scattering can raise them.", "The carriers' speed along a direction is only its part that way, and the figures that name no direction are of the mean.", "Branches are counted from the lowest at each wavevector.", "The phonons' mesh has 343 wavevectors, and a listed mode's share of the heat is that of all its equivalent wavevectors together. The modes nearest Γ also stand for the longer waves that the mesh misses, so their shares, and those of the lowest frequencies, depend on the mesh.", "Tunnelling between branches is in the conductivity, and is left out of the shares of the heat and of the medians.", "Hydrogen's zero-point motion is large, and its effect on the force constants is left out. In our test, r²SCAN gave LiH 1.5 times its measured conductivity, and NaH 3 times a pressed pellet's.", "An element's sites are numbered in the order in which the structure lists them.", "The heat capacity and the diffusivity too are the vibrations' alone.", "Wavevectors q are in the reciprocal axes of the conventional cell.", "The remaining notes are on the crystal's structure and ground state.", "In our tests on oxides, the gap in r²SCAN with a U missed measured ones by 0.5 eV on average, and was about as often too wide as too narrow.", "r²SCAN+U can choose the wrong magnetic order, or give one to a crystal that really has none."], "caution": "The crystal's structure or ground state is in some doubt; see the notes after the results.", "structure": {"cell": {"a": 5.308, "b": 5.3, "c": 5.315, "beta": 114.16}, "sites": [["Mn", "4e", 0.2362, 0.012, 0.2463], ["O", "4e", 0.1252, 0.1253, 0.8798], ["O", "4e", 0.3746, 0.6228, 0.1285], ["H", "4e", 0.2816, 0.5253, 0.2307]], "relaxed_in": "r²SCAN+U (U = 1.7 eV on Mn)", "starting_structure": "a measured one from the Crystallography Open Database"}, "values": {"conductivity_W_per_m_K": 8.5, "conductivity_by_axis_W_per_m_K": {"a": 8.5, "b": 4.4, "c": 8.8}, "principal_conductivities_W_per_m_K": [4.4, 5.9, 15], "isotopically_pure_conductivity_W_per_m_K": 8.5, "conductivity_in_100_nm_grains_W_per_m_K": 6.6, "conductivity_by_axis_within_one_100_nm_grain_W_per_m_K": {"a": 6.6, "b": 3.3, "c": 6.7}, "frequency_below_which_heat_is_carried_in_100_nm_grains_cm-1": {"50%": 124, "90%": 290}, "percent_of_heat_by_the_lowest_three_branches_in_100_nm_grains": 60, "lattice_thermal_diffusivity_mm2_per_s": 2.2, "isochoric_heat_capacity_MJ_per_m3_K": 3.86, "heat_carriers": {"median_free_path_nm": 17, "median_speed_km_per_s": 3.9, "median_lifetime_ps": 3.9, "percent_of_heat_capacity_that_carries_half_the_heat": 1.4}, "heat_carriers_along_the_best_direction": {"median_speed_km_per_s": 3.8, "median_lifetime_ps": 2.9, "percent_of_heat_capacity_that_carries_half_the_heat": 1.4}, "heat_carriers_along_the_worst_direction": {"median_speed_km_per_s": 2.7, "median_lifetime_ps": 6.0, "percent_of_heat_capacity_that_carries_half_the_heat": 0.41}, "frequency_below_which_heat_is_carried_cm-1": {"50%": 104, "90%": 237}, "percent_of_heat_by_frequency_cm-1": {"0 to 50": 10, "50 to 100": 38, "100 to 150": 22, "150 to 200": 8, "200 to 250": 13, "250 to 300": 2, "300 to 350": 3, "over 350": 5}, "percent_of_heat_by_branch": {"1": 23, "2": 21, "3": 23, "4": 3, "5": 2, "6": 2, "7 to 48": 25}, "modes_that_carry_the_most_heat": [{"branch": 3, "at": "q = (1/7, 0, 0)", "equivalent_wavevectors": 2, "frequency_cm-1": 78, "speed_km_per_s": 8.1, "lifetime_ps": 16, "percent_of_heat": 4.3}, {"branch": 3, "at": "q = (0, 0, 1/7)", "equivalent_wavevectors": 2, "frequency_cm-1": 79, "speed_km_per_s": 8.2, "lifetime_ps": 14, "percent_of_heat": 3.7}, {"branch": 3, "at": "q = (1/7, 1/7, 0)", "equivalent_wavevectors": 4, "frequency_cm-1": 90, "speed_km_per_s": 7.0, "lifetime_ps": 8.4, "percent_of_heat": 2.9}, {"branch": 3, "at": "q = (0, 1/7, 1/7)", "equivalent_wavevectors": 4, "frequency_cm-1": 90, "speed_km_per_s": 7.1, "lifetime_ps": 7.7, "percent_of_heat": 2.7}, {"branch": 1, "at": "q = (0, 1/7, 0)", "equivalent_wavevectors": 2, "frequency_cm-1": 31, "speed_km_per_s": 3.4, "lifetime_ps": 52, "percent_of_heat": 2.4}, {"branch": 1, "at": "q = (1/7, 1/7, −1/7)", "equivalent_wavevectors": 4, "frequency_cm-1": 51, "speed_km_per_s": 3.4, "lifetime_ps": 24, "percent_of_heat": 2.0}, {"branch": 1, "at": "q = (1/7, 0, −1/7)", "equivalent_wavevectors": 2, "frequency_cm-1": 42, "speed_km_per_s": 3.8, "lifetime_ps": 32, "percent_of_heat": 1.9}, {"branch": 2, "at": "q = (0, 0, 1/7)", "equivalent_wavevectors": 2, "frequency_cm-1": 43, "speed_km_per_s": 4.5, "lifetime_ps": 22, "percent_of_heat": 1.8}], "heat_capacity_weighted_anharmonic_linewidth_percent_of_frequency": 3.4, "that_linewidth_without_four_phonon_scattering_percent": 2.0, "cubic_forces_at_classical_thermal_displacements_percent_of_harmonic": 24, "four_phonon_percent_of_heat_carrying_phonons_scattering": 13, "tunnelling_percent_of_conductivity": 7}, "ground_state": {"method": "r²SCAN+U", "program": "dft", "energy_above_hull_meV_per_atom": 0, "magnetic_order": "antiferromagnetic"}, "notes_on_the_results": {"notes": ["The direction of the lowest principal value lies along b.", "The forces are those of the antiferromagnetic state that was calculated, at 0 K. Its spins or orbitals then have less symmetry than the crystal, so the fit averages the force constants over their domains, and misses the harmonic forces by 0.8%. Heat that the spins carry is left out, and so is their scattering of phonons. That scattering would lower the lattice's part, above all where the spins are disordered. In our test at 300 K, MnF₂, MnO and MnTe, and NiO and Fe₂O₃ with a U, came out at 0.7 to 1.4 times their measured conductivities, but Cr₂O₃ at 3.4 times.", "The conductivity would be 16% higher without four-phonon scattering, and unchanged in the relaxation-time approximation.", "Our own correction for the longest sound waves, which phono3py's mesh samples poorly, gives 13% of the conductivity.", "The grains' walls are taken to scatter every phonon. The conductivity in grains includes 0.56 W/(m K) of tunnelling, which was calculated again with the walls' scattering added to the modes' widths. The values by axis within one grain include tunnelling.", "Tunnelling isn't calculated again for the mean values without four-phonon scattering and with one isotope of each element, but is held at 0.56 W/(m K).", "By the fitted force constants, the lowest optical mode at Γ is 133 cm⁻¹, with 70% of its kinetic energy on Mn and 29% on O (14% on O2 and 14% on O1); and the lowest mode of the waves that double the cell, at q = (0, 1/2, 0), is 96 cm⁻¹, with 66% of its kinetic energy on Mn and 32% on O (16% on O1 and 16% on O2). A mode can be low because its atoms are heavy, so these shares needn't show which atom is held most loosely.", "A separate calculation of its harmonic spectrum, by frozen waves, found no imaginary mode at its own wavevectors.", "The remaining notes are on the crystal's structure and ground state.", "In its magnetic order, a distortion shifts atoms by up to 0.02 Å, which is averaged out in the structure that is given."]}, "run_times": {"this_property": ["Drawing of randomly displaced supercells: 3 s on 4 vCPUs (Intel Xeon).", "r²SCAN+U single point, 50 runs (spin-polarised): from 27 s (96 atoms, 12 k-points) to 2.7 min (160 atoms, 12 k-points) on 16 vCPUs (AMD EPYC), summing to 55 min.", "PBEsol+U single point, 2 runs (32 atoms, 36 k-points, spin-polarised): 22 to 26 s each on 4 vCPUs (AMD EPYC).", "PBEsol+U single point (32 atoms, 150 k-points, spin-polarised): 22 s on 16 vCPUs (AMD EPYC).", "PBEsol+U search for the lowest filling of the orbitals (32 atoms, 12 k-points, spin-polarised, light settings): 21 s on 4 vCPUs (AMD EPYC).", "PBEsol+U relaxation (32 atoms, 36 k-points, spin-polarised, 8 steps): 24 s on 16 vCPUs (AMD EPYC).", "PBEsol+U single point with band energies, 2 runs (32 atoms, 150 k-points, spin-polarised): 25 s (bands at 24 k-points) and 49 s (bands at 91 k-points) on 16 vCPUs (AMD EPYC).", "PBEsol+U DFPT permittivity and Born charges with their ground state (32 atoms, 60 k-points, further k-points of its own for the field's response, spin-polarised): 51 s on 16 vCPUs (AMD EPYC).", "phono3py and FourPhonon, phonon Boltzmann transport with three-phonon scattering and randomly sampled four-phonon processes, after a fit of force constants to given forces (16 atoms, 343 three-phonon q-points): 3.0 min on 16 vCPUs (AMD EPYC).", "Together these used 16 vCPU-hours."]}}